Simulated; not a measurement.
{"material": "amorphous Sb₃₁As₁₃Se₅₆", "nominal_atomic_percent": {"As": 13.0, "Sb": 31.0, "Se": 56.0}, "how_its_cells_were_made": "A learned potential (a NEP) cooled 6 melts of about 100 atoms (starting temperature 1200 K) at 0.7 K/ps, under 0.3 GPa, and another, PET-MAD, annealed them. VASP, in r²SCAN+rVV10 without spin, then relaxed each glass's atoms and volume at 0 K. The melts were cooled under a load, which was chosen to bring six trial glasses near their measured densities. So fast a quench leaves more disorder than a real glass has, and the composition may really crystallise or unmix.", "cell": "Number 3 of 6. One cell's values scatter about the glass's.", "atoms_in_the_cell": {"As": 13, "Sb": 31, "Se": 56}, "structure": {"method": "A learned potential's quench, last relaxed in r²SCAN+rVV10 by our DFT code.", "cubic_cell_side_angstrom": 14.447, "positions_angstrom": {"As": [[13.93, 7.33, 6.9], [12.7, 12.09, 2.16], [8.76, 11.81, 12.89], [4.54, 8.91, 1.52], [4.96, 3.5, 11.05], [4.79, 6.7, 8.9], [0.22, 4.58, 11.26], [11.73, 8.1, 5.97], [13.1, 4.58, 9.34], [0.67, 9.34, 5.93], [9.07, 11.56, 0.94], [3.23, 3.07, 9.27], [14.02, 8.13, 10.27]], "Sb": [[10.41, 3.09, 6.41], [9.66, 13.56, 5.85], [8.5, 8.53, 7.32], [5.76, 12.24, 5.77], [10.69, 3.26, 10.05], [0.32, 3.27, 6.62], [2.59, 0.15, 5.69], [4.46, 0.78, 0.36], [13.43, 3.53, 2.91], [11.36, 11.3, 12.23], [0.54, 1.43, 14.2], [10.68, 9.27, 2.58], [1.48, 6.7, 0.4], [1.88, 10.23, 12.12], [10.19, 4.47, 0.49], [10.58, 0.42, 12.62], [8.37, 12.13, 9.02], [3.0, 6.49, 4.1], [7.5, 2.69, 12.9], [14.33, 14.05, 10.86], [5.09, 11.49, 12.8], [6.69, 2.83, 6.15], [13.64, 13.13, 6.27], [8.92, 5.99, 4.43], [4.8, 4.67, 0.56], [9.46, 8.02, 11.32], [7.65, 13.58, 2.16], [7.53, 7.53, 14.16], [12.66, 5.71, 12.75], [3.59, 13.56, 9.79], [4.3, 8.42, 5.96]], "Se": [[1.33, 6.51, 10.37], [5.71, 13.58, 11.31], [11.65, 11.17, 4.15], [11.9, 7.23, 3.74], [5.48, 2.54, 1.98], [7.65, 9.86, 11.99], [12.99, 1.49, 1.36], [0.85, 13.07, 4.34], [8.27, 3.6, 8.02], [5.14, 13.09, 1.92], [9.16, 2.05, 0.39], [10.91, 9.8, 10.17], [13.83, 13.66, 13.39], [7.17, 6.89, 8.92], [2.71, 12.04, 13.75], [4.45, 1.19, 8.33], [8.02, 8.48, 4.76], [4.69, 5.89, 11.16], [10.26, 6.4, 6.97], [8.03, 12.01, 4.3], [8.14, 5.69, 1.63], [2.24, 2.62, 4.96], [2.38, 4.52, 1.51], [10.82, 13.25, 1.16], [13.51, 8.17, 12.62], [10.21, 11.46, 7.33], [5.22, 6.93, 2.75], [12.69, 9.98, 1.03], [13.01, 2.01, 5.13], [12.09, 6.72, 9.74], [13.63, 10.67, 7.25], [4.33, 4.6, 7.68], [13.4, 5.71, 0.81], [6.49, 5.15, 5.04], [2.27, 0.68, 11.35], [7.87, 14.24, 7.59], [11.19, 13.26, 10.52], [6.4, 10.66, 7.72], [8.74, 1.81, 4.78], [2.43, 9.24, 7.55], [0.09, 5.59, 5.29], [10.88, 3.73, 3.0], [0.53, 11.62, 10.31], [11.43, 1.48, 8.21], [0.97, 0.07, 7.72], [2.16, 0.5, 1.52], [1.57, 8.1, 2.64], [8.68, 4.87, 12.36], [10.12, 8.02, 13.86], [12.23, 2.32, 11.91], [4.37, 10.53, 4.42], [8.67, 1.24, 11.03], [3.55, 3.3, 12.99], [4.07, 7.92, 13.88], [4.11, 10.16, 10.79], [6.97, 9.48, 1.33]]}}, "density": {"method": "The volume that VASP's r²SCAN+rVV10 gave after the learned potential's quench.", "known_error": "It was about 4% under the measured density in 32 chalcogenide glasses and films.", "g_per_cm3": 5.05}, "thermal_conductivity": {"method": "Calculated by the harmonic theory of Allen and Feldman, in r²SCAN+rVV10 without spin, by our plane-wave PAW DFT code. That relaxed the cell's atoms again at its volume, to 0.003 eV/Å, and found its force constants by perturbation theory, at 300 eV and Γ. They were interpolated to 4×4×4 wavevectors, with the long-ranged forces of the Born charges. A mode's diffusivity sums its couplings to the others by the heat flux, and we gave that sum's delta function a Gaussian's standard deviation of 0.34 meV, which is four spacings of the lower half of the modes. The modes have Bose–Einstein statistics, and the structure is frozen at every temperature. Anharmonicity, the long free paths of sound waves, any electrons' heat and a film's interfaces are left out.", "known_error": "It usually reads low, and it failed its check on changes. For about 35 chalcogenide glasses and films at room temperature, it gave a median of about 0.75 of the measured value, and 0.6 to 1.15 for eight in ten. Most bulk selenides read about 0.7, as did Ge₂Sb₂Te₅, the best-measured film, while one laboratory's films and two Te-rich glasses mostly read high. It followed the changes among bulk Ge–Ga–Se glasses, but among like tellurides it did worse than assuming none. Other temperatures are unchecked, and many such glasses soften or crystallise below 600 K.", "at_300_k_w_per_m_k": 0.157, "along_x_y_and_z_at_300_k_w_per_m_k": [0.149, 0.167, 0.154], "by_temperature_w_per_m_k": {"100 K": 0.141, "150 K": 0.15, "200 K": 0.154, "250 K": 0.156, "300 K": 0.157, "400 K": 0.158, "500 K": 0.158, "600 K": 0.159}}, "dielectric_response": {"method": "Perturbation theory in r²SCAN+rVV10 by our DFT code, on one shifted k-point, with the ions' part from the harmonic modes at Γ. One soft mode can dominate that part in a cell.", "known_error": "These weren't checked against measurements, and defect levels in a quenched cell's gap can inflate them. In 99 chalcogenide cells the electronic constant was a median 6% above that of a method in VASP, and the static one 9%. In this cell, the program warned that the k-points may be too few for this response.", "electronic_dielectric_constant": 10.3, "static_dielectric_constant": 23.3, "mean_born_charges_e": {"As": 1.0, "Sb": 2.9, "Se": -1.84}}, "run_times": ["r²SCAN+rVV10 relaxation, perturbation theory with a field and Allen–Feldman sums in our DFT code (100 atoms): 1,073 s on 16 vCPUs (AMD EPYC)."]}